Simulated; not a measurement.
{"formula": "V2WO8", "space_group": "Cm", "property": "band gap", "method": {"name": "HSE06, without phonons or spin–orbit coupling, but for the values that name the coupling", "program": "dft", "known_error": "In our tests on 25 oxides of early transition metals to which it gave 2 to 4 eV, HSE06 missed the measured gap, mostly an edge of absorption, by 0.4 eV on average, and was usually too wide."}, "notes": ["The change that spin–orbit coupling makes to the gap is from HSE06 made self-consistent with it.", "Coordinates of k are in the reciprocal axes of the conventional cell."], "values": {"band_gap_eV": 2.67, "gap_type": "indirect", "valence_top_at": "zone-boundary point k = (0.5, 0.5, −0.5)", "conduction_bottom_at": "zone-boundary point k = (1, 0, 0)", "least_direct_gap_eV": 3.0, "least_direct_gap_at": "zone-boundary point k = (1, 0, −0.5)", "band_gap_with_spin_orbit_eV": 2.67, "least_direct_gap_with_spin_orbit_eV": 3.0}, "structure": {"cell": {"a": 18.97, "b": 3.665, "c": 4.106, "beta": 90.12}, "sites": [["V", "2a", 0, 0, 0], ["V", "2a", 0.3792, 0, 0.2065], ["W", "2a", 0.1899, 0, 0.0253], ["O", "2a", 0.0007, 0, 0.6157], ["O", "2a", 0.0908, 0, 0.0978], ["O", "2a", 0.1898, 0, 0.6051], ["O", "2a", 0.2884, 0, 0.1022], ["O", "2a", 0.3776, 0, 0.5907], ["O", "2a", 0.4807, 0, 0.0954], ["O", "2a", 0.6894, 0, 0.1147], ["O", "2a", 0.8981, 0, 0.1119]], "relaxed_in": "r²SCAN", "starting_structure": "a calculated one from the Alexandria database"}, "ground_state": {"method": "r²SCAN", "program": "dft", "energy_above_hull_meV_per_atom": 23, "band_gap_eV": 1.62, "band_gap_with_spin_orbit_eV": 1.61, "magnetic_order": "none"}, "run_times": {"this_property": ["HSE06 single point with band energies, 2 runs (11 atoms): 24 s (30 k-points, bands at 2 k-points) and 94 s (64 k-points, bands at 5 k-points) on 16 vCPUs.", "HSE06+SOC single point with band energies (11 atoms, 30 k-points, bands at 2 k-points): 1.9 min on 16 vCPUs (AMD EPYC).", "Together these used 62 vCPU-minutes."]}}